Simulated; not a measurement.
{"formula": "V4O7F5", "space_group": "P1", "property": "magnetic ground state among collinear orders", "method": {"name": "r²SCAN+U (U = 1 eV on V)", "program": "dft", "known_error": "On oxides and halides with a U in our tests, it told rightly whether a magnet has a net moment or is an antiferromagnet in 158 of 184, missed measured ordered moments by 0.3 μB on average, and gave an order to 10 of 11 that really have none. Its competing phases and elements may have used one too. Put on one zero, their energies agreed within 0.13 meV per atom in nine of ten, but about one magnetic run in fifty ended in another state."}, "notes": ["The moments are spins alone, and a site's is that within a sphere whose radius is about 0.4 of its atom's shortest bond.", "A label such as V3 counts that element's sites, in the structure's order.", "A U can give moments to a compound with one d electron that really has none, as it does the metal SrVO₃, and VO₂, whose ions really pair."], "caution": "Some of these results are doubtful; see the notes after them.", "values": {"magnetic_order": "antiferromagnetic", "kind_of_order_is_decided_in_this_method": true, "net_moment_μB_per_formula_unit": 0.0, "site_moments_μB": {"V3": [0.1, -0.1], "V4": [0.63, -0.63], "O3": [0.06, -0.06], "O6": [0.11, -0.11]}, "list_of_orders": [{"order": "the ground state's order (spins opposed in none of the V4–V4 pairs at 5.16 Å, all at 5.24 Å and all at 8.94 Å)", "energy_meV_per_magnetic_atom": -17.4}, {"order": "spins opposed in none of the V4–V4 pairs at 5.16 Å, all at 5.24 Å and none at 8.94 Å", "energy_meV_per_magnetic_atom": -17.4}, {"order": "spins opposed in all of the V4–V4 pairs at 5.16 Å, none at 5.24 Å and all at 8.94 Å", "energy_meV_per_magnetic_atom": -16.9}, {"order": "spins opposed in all of the V4–V4 pairs at 5.16 Å, none at 5.24 Å and none at 8.94 Å", "energy_meV_per_magnetic_atom": -16.9}, {"order": "parallel spins", "energy_meV_per_magnetic_atom": 0}]}, "structure": {"cell": {"a": 5.171, "b": 5.237, "c": 8.94, "alpha": 73.81, "beta": 73.83, "gamma": 61.07}, "sites": [["V", "1a", 0, 0, 0], ["V", "1a", 0.1705, 0.2544, 0.2457], ["V", "1a", 0.4104, 0.4808, 0.5059], ["V", "1a", 0.7015, 0.6982, 0.7583], ["O", "1a", 0.0231, 0.578, 0.1436], ["O", "1a", 0.0482, 0.0552, 0.1835], ["O", "1a", 0.0695, 0.62, 0.6076], ["O", "1a", 0.358, 0.8264, 0.9271], ["O", "1a", 0.3758, 0.3618, 0.3641], ["O", "1a", 0.5649, 0.569, 0.6731], ["O", "1a", 0.9008, 0.3412, 0.9], ["F", "1a", 0.424, 0.8248, 0.3939], ["F", "1a", 0.5353, 0.1069, 0.6435], ["F", "1a", 0.5434, 0.1171, 0.1173], ["F", "1a", 0.8632, 0.8806, 0.8694], ["F", "1a", 0.8871, 0.3026, 0.4299]], "relaxed_in": "r²SCAN+U (U = 1 eV on V)", "starting_structure": "a calculated one from the Materials Project"}, "ground_state": {"method": "r²SCAN+U", "program": "dft", "energy_above_hull_meV_per_atom": 7}, "notes_on_the_results": {"notes": ["By their coarse meshes of k-points, the list's energies can be several meV off.", "Spins are parallel out to 5.17 Å, and opposed in all of the V4–V4 pairs at 5.24 Å and in all at 5.29 Å. The spins form alternating (011) layers, 4.3 Å apart.", "This is the lowest state found from nine collinear starts. The list's distances and energies, per magnetic atom, are from rougher runs with fewer k-points, on the structure relaxed from parallel spins. With the two compared states relaxed and with the full k-points, this state lies 18.3 meV per magnetic atom below parallel spins. The list leaves out further states, from +0.1 up. The atoms that count as magnetic here are 1/4 of the V.", "The electrons with a U may settle in several states, and this is the lowest that a search found in this cell."]}}